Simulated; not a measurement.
{"formula": "RbSbS2", "space_group": "P-1", "property": "point defect", "of": {"defect": "N on S's site", "site": ["S", "2i", 0.2915, 0.3754, 0.6239]}, "method": {"name": "r²SCAN+rVV10 supercell at one k-point, searched from several starting structures in PBEsol, corrected for its size, and set against HSE06's band edges", "program": "VASP 6.6.1, with our DFT code for the band edges and the permittivity, and pydefect 0.10.1 for the correction", "known_error": "Twenty-four acceptors' levels were 0.26 eV from measured ones on average, and mostly too deep, and localised holes were up to 0.8 eV too deep; formation energies were 0.5 eV off for Schottky and Frenkel pairs, nearly all in halides, and a like calculation of neutral oxygen vacancies was 0.8 eV off."}, "notes": ["Charges from +3 to −1 were calculated, in a supercell of 48 atoms whose images lie 10.2 Å apart. There, at one mean-value k-point, away from Γ, VASP relaxed 18 defect structures with PBEsol, and then, with r²SCAN+rVV10, the best at each charge that the defect held. A relaxation stops, often at its first step in the second functional, once it is predicted to gain under 4 meV more in the first or 8 meV in the second, and that gain is counted. One that runs out of steps may have up to 50 meV left. The size correction (after Kumagai and Oba) uses a static permittivity of 6 to 46 by axis. Of three sites it is on the one that is lowest at a charge of −1, by 0.11 and 0.13 eV in PBEsol. Its other charges were started only there, and on another site its levels may differ. Of the four sites that S has, only three were calculated.", "N₂ is taken as no richer than at 1000 K and 1 bar, and all else is at 0 K.", "The remaining notes are on the crystal's structure and ground state.", "A measured crystal that otherwise matches it is reported with a distortion to a lower symmetry, which the calculated one lacks.", "The gap in r²SCAN+rVV10 is typically 20 to 30% too narrow, by our tests."], "caution": "Some of these results are doubtful; see the notes after them.", "structure": {"cell": {"a": 6.45, "b": 6.467, "c": 12.095, "alpha": 101.11, "beta": 99.47, "gamma": 103.97}, "sites": [["Rb", "2i", 0.1702, 0.4361, 0.3466], ["Rb", "2i", 0.2118, 0.8907, 0.0778], ["Sb", "2i", 0.2843, 0.9877, 0.5868], ["Sb", "2i", 0.3051, 0.4161, 0.8463], ["S", "2i", 0.2611, 0.0235, 0.8179], ["S", "2i", 0.2915, 0.3754, 0.6239], ["S", "2i", 0.3056, 0.4226, 0.0922], ["S", "2i", 0.3285, 0.983, 0.3665]], "relaxed_in": "r²SCAN+rVV10", "starting_structure": "a calculated one from the Materials Project"}, "values": {"host_band_gap_eV": 2.69, "stable_charges": null, "transition_levels": [{"charges": "+2/+1", "above_valence_band_eV": null, "below_conduction_band_eV": null}, {"charges": "+1/0", "above_valence_band_eV": null, "below_conduction_band_eV": null}, {"charges": "0/-1", "above_valence_band_eV": 0.99, "below_conduction_band_eV": 1.7, "kind": "hole localised at the defect"}], "formation_energy_with_fermi_level_at_valence_band_top_eV": {"+2": 1.79, "+1": null, "0": 2.94, "-1": 3.93}, "formation_energy_with_fermi_level_in_mid_gap_eV": 2.58, "growth_for_these_energies": {"favours_the_defect": "most", "chemical_potentials_from_elements_at_0_K_eV": {"N": -1.03, "S": -0.77}, "in_equilibrium_with": ["N₂ gas at 1000 K and 1 bar", "elemental Sb", "solid Rb₃SbS₃ from the Materials Project"]}, "unpaired_electrons": {"+2": 1, "+1": 0, "0": 1, "-1": 0}}, "ground_state": {"method": "r²SCAN+rVV10", "program": "our DFT code", "energy_above_hull_meV_per_atom": 0, "magnetic_order": "none"}, "notes_on_the_results": {"notes": ["Aligned by the mean electrostatic potential, HSE06's valence-band top lies 0.31 eV below r²SCAN+rVV10's, and its conduction-band bottom 0.26 eV above r²SCAN+rVV10's, whose gap is 2.13 eV with the supercell's settings. These values leave out spin–orbit coupling, which hardly changes the ground state's gap. Unless it is said below, a deep level stays put while those edges move, so its depth changes by that edge's shift.", "The charges' crossing (+2/−1) lies 0.71 eV above the valence-band top. At the level (0/−1) the hole is localised on and around one Sb (one with 1 N and 3 S neighbours). Its energy is taken from the orbital that it empties, in the distorted cell with that orbital filled, since r²SCAN would spread it out, and moves with the valence-band top from r²SCAN to HSE06. In our tests holes that spread this far over their neighbours came out 0.2 to 0.3 eV too deep in a cell of the usual size.", "At a charge of −1, it has 2 Sb at 2.02 Å and 2 Rb at 3.00 to 3.41 Å, where S had 2 Sb at 2.45 to 2.64 Å and 2 Rb at 3.32 to 3.44 Å, and lies 0.4 Å off the site. At a charge of +2, with one unpaired electron and 64% of the atoms' spin on one N, it has 1 S at 1.65 Å, 1 Sb at 2.10 Å and 1 Rb at 3.49 Å, where S had 2 Sb at 2.45 to 2.64 Å and 2 Rb at 3.32 to 3.44 Å (of which 1 Rb is now 4.25 Å away and 1 Sb is now 3.08 Å away), and lies 1.3 Å off the site, and one S atom has moved 1.0 Å towards the defect's site. At a charge of 0 the defect has the localised hole. 26% of its orbital is on one Sb, with 46% in all on three S and 15% on one N nearby. The Sb's bond to N, of 2.01 Å, shortens by 0.03 Å, and its 3 bonds to S, of 2.50 to 2.91 Å, shorten by between 0.08 and 0.17 Å. The Sb moves 0.23 Å relative to those neighbours. Another bond of 2.86 Å, between one S and one Sb, shortens by 0.15 Å.", "At a charge of +1 it or the atoms near it can rearrange, but the best such structure that was found misses being stable by 0.18 eV where it comes nearest: it has 1 S at 1.83 Å and 2 Sb at 2.06 to 2.22 Å, where S had 2 Sb at 2.45 to 2.64 Å and 2 Rb at 3.32 to 3.44 Å (of which 2 Rb are now 4.10 to 4.85 Å away), and lies 1.7 Å off the site.", "The following capture's numbers are only for information, and aren't settled, since the carrier is loosely trapped, and in GaN such a one's emission came out 0.8 eV too low. At a charge of 0 the defect can capture an electron from the conduction-band bottom, which frees 1.70 eV. The atoms then move, by 5.1 amu^½ Å in mass-weighted distance, and give 0.65 eV to phonons, so the emission peaks at 1.05 eV. Of that relaxation, 0.22 eV is the correction for the cell's size, mostly for the ions' polarisation beyond it. The motion and its forces are only those within the cell. By the forces that set off that motion, the phonons' mean energy is 33 meV, and so the Huang–Rhys factor is 19. That makes the band 0.34 eV wide at half its height in the cold, and 0.46 eV at 300 K. The two states' parabolas cross 0.43 eV up, which is the classical barrier to capture without light. Any error in HSE06's gap passes into these energies.", "These further numbers aren't settled. A state at a charge of +3 isn't counted, since this method can't put a further, loosely held hole on the same footing as the trapped first one. If it is counted, then by r²SCAN+rVV10's own states, at +3, +2, +1, 0 and −1, without the trapped one, (+3/+2) lies 0.11 eV above the valence-band top.", "The closed shell at a charge of +1 came out unstable beside a stable open one, from whose structure it wasn't started. So a lower form or spin of it may have been missed, and its energy and levels aren't settled. By this method a hole also traps itself in the perfect crystal, by 0.34 eV, so no more than the rest of its depth binds it to the defect.", "These numbers aren't settled, and are only for information. The charges that came out stable are +2, 0 and −1. With the Fermi level at the valence-band top, the formation energy came out at 2.54 eV at a charge of +1. Counted from the valence-band top, the runs put the level (+2/0) at 0.57 eV.", "Only the nearest neighbours are listed, so longer bonds may be left out. HSE06 often makes so wide a gap too narrow, by a few tenths of an eV or, in the widest, by over 2 eV, so levels may lie further from one edge or both than is given, and one just inside the true gap may be missed. The edges' error also passes into the formation energies of charged states, and of those with a shallow or localised carrier.", "The remaining notes are on the crystal's structure and ground state.", "Only estimates put some other structures of this formula higher, so one may still be lower. They rest partly on a stored DFT result in our DFT code's r²SCAN, shifted by a fit to the scale of our DFT code's r²SCAN+rVV10, and partly on a structure that a learned potential relaxed, and DFT didn't."]}, "run_times": {"this_property": ["Our DFT code, r²SCAN single point (16 atoms, 24 k-points): 12 s on 4 vCPUs (AMD EPYC).", "Our DFT code, r²SCAN single point (16 atoms, 100 k-points): 13 s on 16 vCPUs (AMD EPYC).", "Our DFT code, r²SCAN single point with band energies, 3 runs (16 atoms, 24 k-points): from 10 s (bands at 15 k-points) to 16 s (bands at 109 k-points) on 16 vCPUs (AMD EPYC), summing to 38 s.", "Our DFT code, HSE06 single point with band energies (16 atoms, 24 k-points, bands at 4 k-points): 2.9 min on 32 vCPUs (Intel Xeon).", "Our DFT code, r²SCAN single point with band energies (16 atoms, 50 k-points, bands at 4 k-points): 7 s on 16 vCPUs (AMD EPYC).", "Our DFT code, r²SCAN DFPT Γ-point phonons, permittivity and Born charges with their ground state (16 atoms, 40 k-points, further k-points of its own for the field's response): 43 s on 16 vCPUs (AMD EPYC).", "Our DFT code, r²SCAN DFPT Γ-point phonons with their ground state (16 atoms, 160 k-points): 4.2 min on 16 vCPUs (Intel Xeon).", "pydefect, finite-size charge corrections, 28 runs: 2 to 3 s each on 4 vCPUs, summing to 58 s.", "Its runs, timed or not, include those on the perfect crystal, and any on an element, but not those behind its hull of competing phases."]}}